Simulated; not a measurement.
{"title": "GaCl₃(g) + H* → GaCl₂* + HCl(g), at a surface P atom on H-covered GaP(001)-2×2", "sort": "exchange with a surface group", "process": "epitaxy on GaP from the vapour, or its doping, pretreatment or contamination", "equation": "GaCl₃(g) + H* → GaCl₂* + HCl(g)", "surface": "H-covered GaP(001)-2×2: rows of P dimers. One atom of each dimer bears H. The site is a surface P atom. In the equation, * marks a group on the surface.", "molecules": ["gallium trichloride"], "series": [{"series": "exchange with a surface group, as the reaction changes (crystal: GaP; face: (001)-2×2; cover of the other sites: H; at a surface P atom)", "what_changes": "the reaction", "here": "GaCl₃(g) + H* → GaCl₂* + HCl(g)"}, {"series": "exchange with a surface group, as the crystal changes (reaction: GaCl₃(g) + H* → GaCl₂* + HCl(g); face: (001)-2×2; cover of the other sites: H; at a surface P atom)", "what_changes": "the crystal", "here": "GaP"}], "method": {"slab": "The slab has 7 atomic layers, and was built at the bulk's r²SCAN+rVV10 lattice constants. Its lowest two layers are held, as is the underside's ending of H on three dangling bonds in four. The top's reconstruction and cover were chosen, and weren't tested against others. For this record DFT relaxed all but the 28 held atoms of the slab's 72 (Ga₂₄P₃₂H₁₆), in a periodic cell of 10.87 by 10.87 Å at 90° (1.18 nm²) that is 25 Å high. Any DFT that went into making the slab beforehand, as for its lattice constants, was done in our DFT code, another plane-wave PAW code.", "dft": "Plane-wave PAW DFT in VASP 6.6.1, with a cutoff of 500 eV, a 2×2 mesh of k-points shifted from Γ by 0.5 and 0.5 of a step, Gaussian smearing of 0.02 eV and a dipole correction. Each gas is one molecule in a box, at the same cutoff. The PAW datasets are VASP's Cl_h, Ga_d, H_GW and P_h, whose projectors are applied in real space on slabs. Structures were converged on r²SCAN+rVV10's own forces, to 0.03 eV/Å unless a doubt says otherwise, by our optimiser, in which a learned potential only chooses the next point. Each energy is then a single point from a fresh start, with its total moment held at a whole number. Where a closed shell on a slab had orbitals that polarise easily, or a narrow gap, a start with opposed moments was tried too, and a triplet if that won, if the gap was narrow or, in r²SCAN+rVV10, if one atom had filled and empty levels close together. A molecule with a small gap was tried at other total moments. Other methods began from r²SCAN+rVV10's moments, and on a slab kept an open shell's total. The lowest state is given, and that search can miss a lower one. The values in HSE06-D3(BJ), rev-vdW-DF2 and RPBE are such single points on r²SCAN+rVV10's structures, and not those methods' own minima or saddles. RPBE has no dispersion term, so can put a state that dispersion binds, as it does a large adsorbed molecule, far too high. Short launches in RPBE start each run, seed its spins, and print the charges of r²SCAN+rVV10's orbitals, which they then hold still. Their energies and forces, of which VASP can warn, aren't used.", "search": "Paths were searched with the potential PET-MAD (PET-MAD-S 1.6, learned from r²SCAN without spin), with D3(BJ) added. From 1 choice of reacting atoms it relaxed 107 poses with the bonds half made, tried to climb from 14 of them to saddles, and drove the bonds from 10 other starts, and found 8 paths, repeats included. 2 of the lowest paths were then tried in DFT. The record gives one that runs downhill from the gas if there is one, and otherwise the lowest, preferring those without side reactions. A lower path, or another reaction altogether, may exist. Any barrier between the gas and the path's start wasn't searched for in DFT.", "zero_point_terms": "They are harmonic, from the vibrations of 9 atoms at and around the reacting bonds, with all the others held. Each is for r²SCAN+rVV10's own states, and needn't suit a method whose value is between others. DFT's are from central differences of 0.03 Å, which soften the turning of an X–H, so that a free H₂'s or HF's reads up to about 200i cm⁻¹. "}, "known_errors": ["This sort of step hasn't been checked against measurements. Where 17 of our saddles' energies from the gas were set against experiments, mostly for small molecules on silicon and metals, r²SCAN+rVV10 was off by 0.38 eV on average (70% of their mean size), and too low in 16. On the same structures the error was 0.30 eV (55%) in rev-vdW-DF2, 0.28 eV (51%) in RPBE. These checks, and any counts of repeated searches, are from calculations in our DFT code, another code. On our DFT code's structures for 81 cases, VASP's barriers and energies differed from that code's by a mean 0.016 eV in r²SCAN+rVV10 (1.4% of their mean size), by 0.009 eV or less in HSE06-D3(BJ) and RPBE (under 1%), and by 0.031 eV in rev-vdW-DF2 (3%). In the 38 quickest of 64 cases that were repeated whole, r²SCAN+rVV10's values differed by a median 0.013 eV (1%). But three of those searches ended with another path or site, and had values up to fourfold, or 1.5 eV, apart.", "In 94 random steps of this kind, a second search with two to four times the tries found a path more than 0.1 eV lower, or one with no barrier, in 6, where barriers averaged 1.0 eV. Six slower ones hadn't ended, and neither search can find a mechanism that wasn't among its routes.", "In our DFT code, a finer k-mesh moved barriers and reaction energies by under 0.01 eV on average (under 1%), and by 0.17 eV at most.", "Energies are electronic ones, extrapolated to no smearing, with no zero-point, thermal or entropy terms and no spin–orbit coupling. They hold for this slab and coverage, and the slab's size wasn't varied for this case."], "reacting_bonds": {"site_and_mechanism": "the molecule's Cl atom bonds to the surface group's H atom, and the rest of the molecule stays on the surface", "bonds_to_form": ["Cl74–H71"], "bonds_to_break": ["P4–H71"], "pairs_that_the_search_drew_together": ["Ga73–P4"], "bonds_free_to_break_or_stay": ["Ga73–Cl74"]}, "outcome": "No saddle was found. The path rose to a shallow minimum 1.71 eV above its start. So as far as it was followed, the step needs only the rise to the products apart. The rest of the way to the gas wasn't calculated.", "values": [{"quantity": "rise with no saddle", "definition": "The energy of the products apart less that of the path's start. r²SCAN+rVV10 found no saddle on the way. The other methods didn't test for one.", "eV": {"r²SCAN+rVV10": 2.17, "HSE06-D3(BJ)": 2.17, "rev-vdW-DF2": 1.94, "RPBE": 1.29}, "agreement": "The slab's 3 methods with dispersion span 0.23 eV, or 11% of r²SCAN+rVV10's value.", "zero_point_term_to_add_eV": {"r²SCAN+rVV10": -0.09}}, {"quantity": "adsorption energy", "definition": "The energy of the path's start less that of the reactants apart. It's negative where the gas binds, before it reacts. Only places near the reacting sites were searched.", "eV": {"r²SCAN+rVV10": -1.79, "HSE06-D3(BJ)": -1.99, "rev-vdW-DF2": -1.63, "RPBE": -0.59}, "agreement": "The slab's 3 methods with dispersion agree on the sign, and span 0.36 eV, or 20% of r²SCAN+rVV10's value. RPBE, without dispersion, has the same sign as r²SCAN+rVV10.", "zero_point_term_to_add_eV": {"r²SCAN+rVV10": 0.02}}, {"quantity": "reaction energy", "definition": "The energy of the products apart less that of the reactants apart. It's negative where the step releases energy. The surface after was relaxed from this path's end, and may not be in its lowest form.", "eV": {"r²SCAN+rVV10": 0.37, "HSE06-D3(BJ)": 0.17, "rev-vdW-DF2": 0.31, "RPBE": 0.7}, "agreement": "The slab's 3 methods with dispersion agree on the sign, and span 0.20 eV, or 54% of r²SCAN+rVV10's value. RPBE, without dispersion, has the same sign as r²SCAN+rVV10.", "zero_point_term_to_add_eV": {"r²SCAN+rVV10": -0.07}}, {"quantity": "reaction energy to the lowest product found", "definition": "The same equation's energy, to the lowest product of a separate search over sites and conformers, which a learned potential proposed and DFT relaxed. No path to that product was calculated. This case's series take this value. In it P4 is bonded to P5, Ga73, Ga14 and Ga12; Ga73 is bonded to Cl76, Cl75, P4 and P6.", "eV": {"r²SCAN+rVV10": -0.11, "HSE06-D3(BJ)": -0.29, "rev-vdW-DF2": -0.12, "RPBE": 0.42}, "agreement": "The slab's 3 methods with dispersion agree on the sign, and span 0.18 eV, or 164% of r²SCAN+rVV10's value. RPBE, without dispersion, has the opposite sign to r²SCAN+rVV10."}, {"quantity": "reaction energy before anything leaves", "definition": "The energy of the path's end less that of the reactants apart.", "eV": {"r²SCAN+rVV10": -0.08, "HSE06-D3(BJ)": -0.26, "rev-vdW-DF2": -0.07, "RPBE": 0.7}, "agreement": "The slab's 3 methods with dispersion agree on the sign, and span 0.19 eV. RPBE, without dispersion, has the opposite sign to r²SCAN+rVV10.", "zero_point_term_to_add_eV": {"r²SCAN+rVV10": -0.03}}, {"quantity": "desorption energy of what leaves", "definition": "The energy of the products apart less that of the path's end. It includes the surface's relaxation afterwards, and no barrier to it was searched for.", "eV": {"r²SCAN+rVV10": 0.46, "HSE06-D3(BJ)": 0.43, "rev-vdW-DF2": 0.37, "RPBE": -0.01}, "agreement": "The slab's 3 methods with dispersion agree on the sign, and span 0.09 eV, or 20% of r²SCAN+rVV10's value.", "zero_point_term_to_add_eV": {"r²SCAN+rVV10": -0.04}}], "notes": ["HSE06-D3(BJ)'s exact exchange is on VASP's coarser grid (PRECFOCK = Fast). "], "states": {"about": "All of these are r²SCAN+rVV10's, unless a key names another method. An atom's number is its place in the cell, and a bonded neighbour is any atom within about 1.3 times the sum of the covalent radii, which at a saddle can be a mere contact. Energies count from the surface before the step, with any arriving gas far away. Stiff vibrations are the harmonic ones above 1300 cm⁻¹, of the atoms around the reacting bonds alone. A slab's gap and edges are those of the whole thin slab at its k-points, surface states and underside included, so they aren't the material's own. Those points omit Γ, so they can overstate even the slab's gap, and serve only to compare states. Where a molecule has no bound empty level, its LUMO is a state of its box. The dipole is the whole cell's, and is positive where its positive end is on top. Bader's charges are left out where their basins were doubtful, and on a slab with covalent bonds between like atoms, where their signs can mislead. Hirshfeld's are on another scale, and are usually several times smaller. ", "in_order": [{"state": "the surface before the step", "is": "a minimum", "lengths_Å": {"P4–H71": 1.41}, "stiff_vibrations_per_cm": [2398], "bonded_neighbours_Å": {"P4": "H71 1.41, P5 2.24, Ga14 2.42, Ga12 2.42", "H71": "P4 1.41"}, "hirshfeld_charges_e": {"P4": 0.01, "H71": 0.0}, "gap_eV": {"r²SCAN+rVV10": 1.89, "HSE06-D3(BJ)": 2.46}, "band_edges_from_the_vacuum_eV": {"r²SCAN+rVV10": {"highest_filled": -5.05, "lowest_empty": -3.17}, "HSE06-D3(BJ)": {"highest_filled": -5.36, "lowest_empty": -2.9}}, "dipole_e_Å": -0.25}, {"state": "the arriving gas", "is": "a molecule of GaCl₃", "lengths_Å": {"Ga73–Cl74": 2.1}, "bonded_neighbours_Å": {"Ga73": "Cl75 2.10, Cl76 2.10, Cl74 2.10", "Cl74": "Ga73 2.10"}, "hirshfeld_charges_e": {"Ga73": 0.47, "Cl74": -0.16}, "homo_lumo_gap_eV": {"r²SCAN+rVV10": 5.63, "HSE06-D3(BJ)": 6.59}}, {"state": "the path's start", "is": "a minimum", "energy_eV": -1.79, "lengths_Å": {"Cl74–H71": 3.52, "P4–H71": 1.42, "Ga73–P4": 4.02, "Ga73–Cl74": 2.14}, "stiff_vibrations_per_cm": [2401], "bonded_neighbours_Å": {"P4": "H71 1.42, P5 2.23, Ga14 2.44, Ga12 2.45", "H71": "P4 1.42", "Ga73": "Cl74 2.14, Cl75 2.20, Cl76 2.21, P5 2.37", "Cl74": "Ga73 2.14"}, "hirshfeld_charges_e": {"P4": 0.04, "H71": 0.02, "Ga73": 0.31, "Cl74": -0.21}, "gap_eV": {"r²SCAN+rVV10": 1.9, "HSE06-D3(BJ)": 2.47}, "dipole_e_Å": -0.87, "other_bonds_since_the_reactants": "P5–Ga73 formed"}, {"state": "the path's end", "is": "a minimum", "energy_eV": -0.08, "lengths_Å": {"Cl74–H71": 1.29, "P4–H71": 4.25, "Ga73–P4": 3.63, "Ga73–Cl74": 2.63}, "stiff_vibrations_per_cm": [2840], "bonded_neighbours_Å": {"P4": "P5 2.23, Ga14 2.39, Ga12 2.39", "H71": "Cl74 1.29", "Ga73": "Cl76 2.16, Cl75 2.16, Cl74 2.63, P5 2.28", "Cl74": "H71 1.29, Ga73 2.63"}, "hirshfeld_charges_e": {"P4": -0.15, "H71": 0.13, "Ga73": 0.31, "Cl74": 0.06}, "gap_eV": {"r²SCAN+rVV10": 1.86, "HSE06-D3(BJ)": 2.43}, "dipole_e_Å": -0.16, "other_bonds_since_the_reactants": "P5–Ga73 formed"}, {"state": "the surface after the step", "is": "a minimum", "lengths_Å": {"Ga73–P4": 3.63}, "bonded_neighbours_Å": {"P4": "P5 2.23, Ga12 2.39, Ga14 2.40", "Ga73": "Cl76 2.11, Cl75 2.15, P5 2.26"}, "hirshfeld_charges_e": {"P4": -0.14, "Ga73": 0.38}, "gap_eV": {"r²SCAN+rVV10": 1.85, "HSE06-D3(BJ)": 2.42}, "band_edges_from_the_vacuum_eV": {"r²SCAN+rVV10": {"highest_filled": -5.45, "lowest_empty": -3.6}, "HSE06-D3(BJ)": {"highest_filled": -5.75, "lowest_empty": -3.33}}, "dipole_e_Å": -0.5, "other_bonds_since_the_reactants": "P5–Ga73 formed"}, {"state": "the leaving gas", "is": "a molecule of HCl", "lengths_Å": {"Cl74–H71": 1.28}, "stiff_vibrations_per_cm": [2971], "bonded_neighbours_Å": {"H71": "Cl74 1.28", "Cl74": "H71 1.28"}, "hirshfeld_charges_e": {"H71": 0.11, "Cl74": -0.11}, "homo_lumo_gap_eV": {"r²SCAN+rVV10": 7.8, "HSE06-D3(BJ)": 8.31}}]}, "structures": {"about": "Positions in Å of the reacting groups and the atoms that hold them, with the vacuum along +z. The slab is periodic in its plane, so two bonded atoms may be printed a cell apart. The minima and saddles are r²SCAN+rVV10's.", "the path's start": "P4 6.23 4.73 14.86; P5 4.66 6.30 14.88; Ga12 5.24 2.79 13.74; Ga14 8.15 5.72 13.73; H71 6.44 4.53 16.25; Ga73 3.79 7.21 16.89; Cl74 4.66 6.38 18.66; Cl75 4.12 9.37 16.60; Cl76 1.63 6.86 16.63", "the path's end": "P4 6.34 4.61 15.14; P5 4.79 6.18 14.85; Ga12 5.34 2.90 13.79; Ga14 8.03 5.62 13.79; H71 5.92 6.24 19.04; Ga73 4.25 6.99 16.91; Cl74 6.55 6.97 18.19; Cl75 3.83 9.11 16.95; Cl76 3.30 5.83 18.46"}, "run_times": ["relaxations with the learned potential PET-MAD and D3(BJ) (72 atoms): 32 s on 8 vCPUs (AMD EPYC).", "search for the step's paths with the learned potential PET-MAD and D3(BJ), 2 runs (76 atoms): 760 to 1,175 s each on 16 vCPUs (Intel Xeon).", "r²SCAN+rVV10 relaxation in VASP, with the learned potential PET-MAD choosing the steps, 9 runs (72 to 76 atoms): 518 to 1,189 s each on 32 vCPUs (AMD EPYC, Intel Xeon).", "r²SCAN+rVV10 single point in VASP, after a rough start in RPBE, 11 runs (72 to 76 atoms): 312 to 632 s each on 32 vCPUs (AMD EPYC, Intel Xeon).", "r²SCAN+rVV10 relaxation of a molecule in VASP, with the learned potential PET-MAD choosing the steps, 2 runs (2 to 4 atoms): 64 to 259 s each on 8 vCPUs (AMD EPYC).", "r²SCAN+rVV10 single point of a molecule in VASP, after a rough start in RPBE, 2 runs (2 to 4 atoms): 130 to 207 s each on 8 vCPUs (AMD EPYC).", "r²SCAN+rVV10 search for saddles and their ends in VASP, with the learned potential PET-MAD choosing the steps (76 atoms): 12,574 s on 32 vCPUs (Intel Xeon).", "rev-vdW-DF2 single point of a molecule in VASP, after a rough start in RPBE, 2 runs (2 to 4 atoms): 29 to 100 s each on 8 vCPUs (AMD EPYC).", "RPBE single point of a molecule in VASP, after a rough start in RPBE, 2 runs (2 to 4 atoms): 15 to 39 s each on 8 vCPUs (AMD EPYC).", "HSE06-D3(BJ) single point of a molecule in VASP, after a rough start in RPBE, 2 runs (2 to 4 atoms): 32 to 54 s each on 8 vCPUs (AMD EPYC).", "rev-vdW-DF2 single point in VASP, after a rough start in RPBE, 5 runs (72 to 76 atoms): 227 to 470 s each on 16 vCPUs (AMD EPYC, Intel Xeon).", "RPBE single point in VASP, after a rough start in RPBE, 5 runs (72 to 76 atoms): 196 to 699 s each on 16 vCPUs (AMD EPYC, Intel Xeon).", "HSE06-D3(BJ) single point in VASP, after a rough start in RPBE, 5 runs (72 to 76 atoms): 1,416 to 1,502 s each on 32 vCPUs (AMD EPYC, Intel Xeon).", "r²SCAN+rVV10 force constants by finite differences in VASP, 4 runs (72 to 76 atoms): 3,287 to 9,081 s each on 32 vCPUs (AMD EPYC, Intel Xeon).", "r²SCAN+rVV10 force constants by finite differences in VASP, 2 runs (2 to 4 atoms): 223 to 1,477 s each on 8 vCPUs (AMD EPYC).", "search for the lowest product with the learned potential PET-MAD and D3(BJ), 2 runs (76 atoms): 105 to 136 s each on 16 vCPUs (Intel Xeon)."]}